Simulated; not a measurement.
{"formula": "SrLa2Zn6", "space_group": "P6/mmm", "property": "orbital make-up of the electronic states", "method": {"name": "r²SCAN, with Löwdin's projections of the states", "program": "our DFT code", "known_error": "In our tests on 61 crystals, our DFT code and VASP agreed within 0.05 eV on a centre and 1 point on a share nine times in ten, but another choice of orbitals often changes a share by 10 to 60% of itself, and typically moves a centre by 0.1 eV, or by 0.3 for an early metal's d and 0.7 for a metal's p."}, "notes": ["Our DFT code projects the states on free atoms' orbitals, made orthogonal by Löwdin's method, and our own script averages over energy, so counts and shares are approximate.", "A shell's centre is the mean energy of the middle 80% of its filled states, over all its element's atoms, and its marks are the means around their 10% and 90% points. Its count includes its share of the bonds, so a formally empty shell has one too.", "In our tests against measurement (in arXiv:1505.05245 and arXiv:2007.11150), r²SCAN put the d states of Zn and Cd 1.6 to 3.2 eV too high.", "Energies are from the Fermi level, and states are counted down to −12 eV, or −17 for La 5d and Zn 3d. A shell may have gaps between its marks, so its centre is a mean and needn't be a level. Weight in a distant band can pull a mark far out, and the centre too.", "Densities of states are of both spins, and are converged to about 5%, except beside narrow peaks and in dips. Those at the Fermi level are averaged over about 0.1 eV, so beside a steep edge they take in its tail.", "The empty d shell of Sr is projected on for the shares, and not for the counts.", "The d shells of Sr and La are wide enough to take in part of the neighbours' states, so their weight in the filled states and at the Fermi level can be too high.", "The f shell of La is empty in the free atom, so its count is mixed in from other states, and its weight in the filled states and at the Fermi level depends much on the projection."], "caution": "Some of these results are doubtful; see the notes after them.", "structure": {"cell": {"a": 7.945, "c": 3.838}, "sites": [["Sr", "1a", 0, 0, 0], ["La", "2c", "1/3", "2/3", 0], ["Zn", "6k", 0.3337, 0, 0.5]], "relaxed_in": "r²SCAN", "starting_structure": "a calculated one from the Alexandria database"}, "values": {"filled_shells": {"La 5d": {"electrons_per_atom": 2.8, "centre_eV": -1.79, "lower_mark_eV": -5.3, "upper_mark_eV": -0.2}, "La 4f": {"electrons_per_atom": 0.2, "centre_eV": -1.05, "lower_mark_eV": -4.4, "upper_mark_eV": -0.1}, "Zn 3d": {"electrons_per_atom": 10.0, "centre_eV": -7.26, "lower_mark_eV": -7.6, "upper_mark_eV": -6.9}}, "states_at_the_fermi_level_per_eV_per_atom": 0.87, "mean_states_per_eV_per_atom_in_ranges_from_the_fermi_level": {"−1.5 to 0 eV": 0.6, "−0.3 to 0 eV": 0.85, "0 to 0.3 eV": 0.87, "0 to 1.5 eV": 0.62}, "shares_at_the_fermi_level_percent": {"La 5d": 40, "Sr 4d": 11, "La 4f": 4, "Zn 3d": 1, "the rest": 44}, "states_at_the_fermi_level_per_eV_per_atom_of_its_element": {"Sr 4d": 0.89, "La 5d": 1.56, "La 4f": 0.16, "Zn 3d": 0.009}}, "ground_state": {"method": "r²SCAN", "program": "our DFT code", "energy_above_hull_meV_per_atom": 28, "magnetic_order": "none"}, "notes_on_the_results": {"notes": ["Within 1.5 eV of the Fermi level the density of states, per eV and atom and averaged over about 0.1 eV, is highest (0.96) at +0.30 eV. It stays above half of that from −1.18 to +1.13 eV. Within 1.5 eV of the Fermi level it is lowest (0.24) at the lower end of that range.", "The rest of the states lies in shells that aren't named, such as most elements' outer s, or in no orbital, as between the atoms. At the Fermi level it is so large that the named shells are a poor description. Most metals' empty p shells aren't projected on, so their neighbours' counts and shares take in part of that weight."]}, "run_times": {"this_property": ["Our DFT code, r²SCAN single point with density of states, 2 runs (9 atoms, 225 k-points, 1,700-point k-mesh for the density of states): 13 to 18 s each on 16 vCPUs (AMD EPYC).", "Of these, the runs added for the analysis of the shells (methods run: r²SCAN) used 3.5 vCPU-minutes.", "Of these, the runs added for the analysis of the Fermi level (methods run: r²SCAN) used 4.8 vCPU-minutes.", "A calculation may also rest on runs that weren't added for it."]}}